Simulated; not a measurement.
{"formula": "Ba3Sr2CaTe6", "space_group": "C2/m", "property": "Bader charges", "method": {"name": "r²SCAN+rVV10, with Bader's analysis of the density", "program": "our DFT code", "known_error": "In our tests on over 100 crystals, our DFT code's and VASP's mean charges of an element differed by 0.01 e in the median, and by about 0.3 e at most, in perchlorates, where our DFT code's match a calculation with all the electrons."}, "notes": ["A Bader charge is not an oxidation state: in a salt it's usually smaller, and in an alloy it also counts how the atoms share the space.", "Our own script averages the atoms' charges, and gives any maximum of the density on a bond between two like atoms of a non-metal or metalloid to those atoms.", "The values leave out spin–orbit coupling.", "The remaining notes are on the crystal's structure and ground state.", "The gap in r²SCAN+rVV10 is typically 20 to 30% too narrow, by our tests.", "With spin–orbit coupling a gap in r²SCAN+rVV10 is usually too narrow, so it needn't be nearer the real one than the gap without."], "structure": {"cell": {"a": 20.933, "b": 4.799, "c": 9.611, "beta": 103.37}, "sites": [["Ba", "2a", 0, 0, 0], ["Ba", "4i", 0.3326, 0, 0.6656], ["Sr", "4i", 0.3344, 0, 0.1681], ["Ca", "2c", 0, 0, 0.5], ["Te", "4i", 0.1603, 0, 0.5886], ["Te", "4i", 0.1697, 0, 0.0762], ["Te", "4i", 0.4979, 0, 0.266]], "relaxed_in": "r²SCAN+rVV10", "starting_structure": "a calculated one from the Alexandria database"}, "values": {"mean_charges_e": {"Ba": 1.4, "Sr": 1.49, "Ca": 1.51, "Te": -1.45}, "mean_basin_volumes_Å3": {"Ba": 29.2, "Sr": 20.8, "Ca": 15.8, "Te": 54.1}}, "ground_state": {"method": "r²SCAN+rVV10", "program": "our DFT code", "energy_above_hull_meV_per_atom": 17, "magnetic_order": "none"}, "run_times": {"this_property": ["Our DFT code, r²SCAN+rVV10 single point with Bader charges (12 atoms, 96 k-points): 18 s on 16 vCPUs (AMD EPYC)."]}}